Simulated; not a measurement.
{"series": "Wet etching of Ge(OH)₃–OGe(OH)₃, with 4 further water molecules", "what_changes": "the etchant", "about": "These values are gathered from the members' own records, and the series may have further members that aren't given here. A pair of members is compared in the methods that have both. The methods disagree on it if two put it in opposite orders, each by more than any stated margin, and it's otherwise too close to tell if one is within that margin. Signs are counted likewise. A percentage is null where the mean size is within the margin. Agreement between methods doesn't show that they're right.", "quantities": [{"quantity": "the free-energy barrier at 25 °C, in kJ/mol, as the largest rise from the separate reactants, their complex or an intermediate", "methods_and_checks": ["Each cluster is a free molecule, whose name gives the bond that breaks after a dash, or as atoms 1 and 2 of its SMILES, and one step's rate isn't a film's etch rate. The functionals' values are def2-TZVPD single points by PySCF 2.15.1, in SMD water unless another continuum is named, on B3LYP-D4's structures, which a learned potential proposed, and with B3LYP-D4's vibrations. Any CCSD(T) is Psi4 1.11's DLPNO, with MP2's correction to the basis limit and ωB97M-V's solvation. The separate reactants are the cluster alone, and the etchant with its waters, each at 1 mol/L but for water, which is pure. Every method's barrier is along the path whose top is the lowest found by ωB97M-V, though it may start from a minimum beside that path, and every method's highest free energy is on that same path, which needn't be the lowest by the other methods. These calculations missed their check against measurements. ωB97M-V's barriers are 13 kJ/mol (17%) off on average for molecules in water, and order 49 of 53 clearly different pairs rightly, but its differences are about as far off as the measured ones are large. Against films' etch rates it's 27 kJ/mol (30%) off for Si, Ge and their compounds, and 44 (54%) too low for metals' oxides. It orders only 24 of 35 clear pairs of films rightly, and wrongly makes nitride faster than silica in dilute HF, and Ge slower than Si in H₂O₂.", {"for": ["OH⁻", "H₃O⁺ (hydrolysis)"], "about": "Water's own path also runs in such a bath, so a barrier above water's doesn't mean that this etchant slows the step."}, {"for": ["H₃O⁺ (hydrolysis)"], "about": "H₃O⁺ has to stay beside the bond, and one of its own few waters attacks, so its barrier is probably higher than in a bath. "}], "members": [{"member": "water", "note": "Associative.", "ωB97M-V": 51.6, "PBE0-D3(BJ)": 48.3, "r²SCAN-D4": 33.4, "LC-ωPBE-D3(BJ)": 57.9, "ωB97M-V in C-PCM": 59.3}, {"member": "OH⁻", "note": "Associative.", "ωB97M-V": 35.4, "PBE0-D3(BJ)": 32.8, "r²SCAN-D4": 31.0, "LC-ωPBE-D3(BJ)": 35.9, "ωB97M-V in C-PCM": 33.6}, {"member": "H₃O⁺ (hydrolysis)", "note": "Associative.", "PBE0-D3(BJ)": 44.3, "r²SCAN-D4": 37.8, "LC-ωPBE-D3(BJ)": 50.5, "ωB97M-V in C-PCM": 55.2}, {"member": "HF", "note": "Associative.", "ωB97M-V": 35.7, "PBE0-D3(BJ)": 37.5, "r²SCAN-D4": 31.1, "LC-ωPBE-D3(BJ)": 40.7, "ωB97M-V in C-PCM": 51.0}, {"member": "F⁻", "note": "Associative.", "ωB97M-V": 63.2, "PBE0-D3(BJ)": 58.4, "r²SCAN-D4": 49.3, "LC-ωPBE-D3(BJ)": 73.0, "ωB97M-V in C-PCM": 71.6}, {"member": "HF₂⁻", "note": "Associative.", "ωB97M-V": 31.2, "PBE0-D3(BJ)": 26.0, "r²SCAN-D4": 19.8, "LC-ωPBE-D3(BJ)": 36.0, "ωB97M-V in C-PCM": 22.9}, {"member": "H₃PO₄", "note": "Associative.", "ωB97M-V": 34.2, "PBE0-D3(BJ)": 29.8, "r²SCAN-D4": 25.8, "LC-ωPBE-D3(BJ)": 35.5, "ωB97M-V in C-PCM": 42.0}]}, {"quantity": "the path's highest free energy above the separate reactants at 25 °C, in kJ/mol", "methods_and_checks": ["Each cluster is a free molecule, whose name gives the bond that breaks after a dash, or as atoms 1 and 2 of its SMILES, and one step's rate isn't a film's etch rate. The functionals' values are def2-TZVPD single points by PySCF 2.15.1, in SMD water unless another continuum is named, on B3LYP-D4's structures, which a learned potential proposed, and with B3LYP-D4's vibrations. Any CCSD(T) is Psi4 1.11's DLPNO, with MP2's correction to the basis limit and ωB97M-V's solvation. The separate reactants are the cluster alone, and the etchant with its waters, each at 1 mol/L but for water, which is pure. Every method's barrier is along the path whose top is the lowest found by ωB97M-V, though it may start from a minimum beside that path, and every method's highest free energy is on that same path, which needn't be the lowest by the other methods. These calculations missed their check against measurements. ωB97M-V's barriers are 13 kJ/mol (17%) off on average for molecules in water, and order 49 of 53 clearly different pairs rightly, but its differences are about as far off as the measured ones are large. Against films' etch rates it's 27 kJ/mol (30%) off for Si, Ge and their compounds, and 44 (54%) too low for metals' oxides. It orders only 24 of 35 clear pairs of films rightly, and wrongly makes nitride faster than silica in dilute HF, and Ge slower than Si in H₂O₂.", {"for": ["OH⁻", "H₃O⁺ (hydrolysis)"], "about": "Water's own path also runs in such a bath, so a barrier above water's doesn't mean that this etchant slows the step."}, {"for": ["H₃O⁺ (hydrolysis)"], "about": "H₃O⁺ has to stay beside the bond, and one of its own few waters attacks, so its barrier is probably higher than in a bath. "}], "members": [{"member": "water", "ωB97M-V": 51.6, "PBE0-D3(BJ)": 48.3, "r²SCAN-D4": 32.0, "LC-ωPBE-D3(BJ)": 57.9, "ωB97M-V in C-PCM": 59.3}, {"member": "OH⁻", "ωB97M-V": 5.0, "PBE0-D3(BJ)": 5.3, "r²SCAN-D4": -4.7, "LC-ωPBE-D3(BJ)": 16.3, "ωB97M-V in C-PCM": -10.8}, {"member": "H₃O⁺ (hydrolysis)", "PBE0-D3(BJ)": 44.3, "r²SCAN-D4": 37.8, "LC-ωPBE-D3(BJ)": 50.5, "ωB97M-V in C-PCM": 55.2}, {"member": "HF", "ωB97M-V": 34.0, "PBE0-D3(BJ)": 37.5, "r²SCAN-D4": 22.2, "LC-ωPBE-D3(BJ)": 40.7, "ωB97M-V in C-PCM": 51.0}, {"member": "F⁻", "ωB97M-V": 63.2, "PBE0-D3(BJ)": 58.4, "r²SCAN-D4": 41.0, "LC-ωPBE-D3(BJ)": 73.0, "ωB97M-V in C-PCM": 51.9}, {"member": "HF₂⁻", "ωB97M-V": 31.2, "PBE0-D3(BJ)": 26.0, "r²SCAN-D4": 11.1, "LC-ωPBE-D3(BJ)": 36.0, "ωB97M-V in C-PCM": 22.9}, {"member": "H₃PO₄", "ωB97M-V": 34.2, "PBE0-D3(BJ)": 28.1, "r²SCAN-D4": 21.1, "LC-ωPBE-D3(BJ)": 35.5, "ωB97M-V in C-PCM": 42.0}]}, {"quantity": "the free energy of the whole reaction with the neutral reagent, between separate molecules with no explicit water at 25 °C, in kJ/mol", "methods_and_checks": ["Each cluster is a free molecule, whose name gives the bond that breaks after a dash, or as atoms 1 and 2 of its SMILES, and one step's rate isn't a film's etch rate. The functionals' values are def2-TZVPD single points by PySCF 2.15.1, in SMD water unless another continuum is named, on B3LYP-D4's structures, which a learned potential proposed, and with B3LYP-D4's vibrations. Any CCSD(T) is Psi4 1.11's DLPNO, with MP2's correction to the basis limit and ωB97M-V's solvation. The separate reactants are the cluster alone, and the etchant with its waters, each at 1 mol/L but for water, which is pure.", "Against eight measured equilibria, ωB97M-V's net reactions are 28 kJ/mol (109%) too favourable for the four in which HF replaces a borate's OH, and 6 (47%) off on average for the rest.", {"for": ["HF"], "about": "Against the NBS tables (Wagman et al., J. Phys. Chem. Ref. Data 11, Suppl. 2, 1982), ωB97M-V in SMD hydrates a lone HF 14 kJ/mol (43%) too weakly, and a water 4 kJ/mol (16%) too strongly, which by itself makes the side with HF too high."}], "members": [{"member": "water", "ωB97M-V": -7.4, "PBE0-D3(BJ)": -7.2, "r²SCAN-D4": -7.9, "LC-ωPBE-D3(BJ)": -6.9, "CCSD(T)": -6.5, "ωB97M-V in C-PCM": -3.5}, {"member": "HF", "ωB97M-V": -29.3, "PBE0-D3(BJ)": -27.7, "r²SCAN-D4": -31.4, "LC-ωPBE-D3(BJ)": -28.6, "CCSD(T)": -25.0, "ωB97M-V in C-PCM": -22.6}, {"member": "H₃PO₄", "ωB97M-V": -1.2, "PBE0-D3(BJ)": -1.5, "r²SCAN-D4": -0.5, "LC-ωPBE-D3(BJ)": -1.7, "CCSD(T)": -0.3, "ωB97M-V in C-PCM": 4.0}], "agreement": {"margin": 4.0, "all methods": {"on_each_member's_sign": {"agree": 1, "disagree": 0, "too_close_to_tell": 2}, "on_each_pair's_order": {"agree": 3, "disagree": 0}}, "PBE0-D3(BJ) against ωB97M-V": {"on_each_member's_sign": {"agree": 2, "disagree": 0, "too_close_to_tell": 1}, "on_each_pair's_order": {"agree": 3, "disagree": 0}, "mean_difference": 0.5, "mean_absolute_difference_as_percent_of_the_mean_size": 5.5, "mean_absolute_difference_in_changes_between_members_as_percent_of_their_mean_size": 6.8}, "r²SCAN-D4 against ωB97M-V": {"on_each_member's_sign": {"agree": 2, "disagree": 0, "too_close_to_tell": 1}, "on_each_pair's_order": {"agree": 3, "disagree": 0}, "mean_difference": -0.633, "mean_absolute_difference_as_percent_of_the_mean_size": 8.7, "mean_absolute_difference_in_changes_between_members_as_percent_of_their_mean_size": 10.0}, "LC-ωPBE-D3(BJ) against ωB97M-V": {"on_each_member's_sign": {"agree": 2, "disagree": 0, "too_close_to_tell": 1}, "on_each_pair's_order": {"agree": 3, "disagree": 0}, "mean_difference": 0.233, "mean_absolute_difference_as_percent_of_the_mean_size": 4.5, "mean_absolute_difference_in_changes_between_members_as_percent_of_their_mean_size": 4.3}, "CCSD(T) against ωB97M-V": {"on_each_member's_sign": {"agree": 2, "disagree": 0, "too_close_to_tell": 1}, "on_each_pair's_order": {"agree": 3, "disagree": 0}, "mean_difference": 2.03, "mean_absolute_difference_as_percent_of_the_mean_size": 16.1, "mean_absolute_difference_in_changes_between_members_as_percent_of_their_mean_size": 12.1}, "ωB97M-V in C-PCM against ωB97M-V": {"on_each_member's_sign": {"agree": 1, "disagree": 0, "too_close_to_tell": 2}, "on_each_pair's_order": {"agree": 3, "disagree": 0}, "mean_difference": 5.27, "mean_absolute_difference_as_percent_of_the_mean_size": 41.7, "mean_absolute_difference_in_changes_between_members_as_percent_of_their_mean_size": 10.0}}}]}